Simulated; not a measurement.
{"formula": "AgCu3Cl4", "space_group": "I-42m", "property": "band gap", "method": {"name": "HSE06, without phonons or spin–orbit coupling, but for the values that name the coupling", "program": "dft", "known_error": "In our tests on 80 compounds of Cu or Ag, HSE06 missed the measured gap by 0.35 eV on average, and was usually too narrow."}, "notes": ["The remaining notes are on the crystal's structure and ground state.", "r²SCAN binds monovalent Cu in halides too weakly against divalent Cu and the metal, by 0.3 to 0.5 eV for each Cu atom in our tests against measurement. So it makes the real CuCl, CuBr and CuI unstable, and halides with less Cu too stable."], "values": {"band_gap_eV": 2.2, "gap_type": "direct", "valence_top_at": "Γ", "conduction_bottom_at": "Γ", "least_direct_gap_eV": 2.2, "band_gap_with_spin_orbit_eV": 2.14}, "structure": {"cell": {"a": 5.546, "c": 10.852}, "sites": [["Ag", "2a", 0, 0, 0], ["Cu", "2b", 0, 0, 0.5], ["Cu", "4d", 0, 0.5, 0.25], ["Cl", "8i", 0.2289, 0.2289, 0.3649]], "relaxed_in": "r²SCAN", "starting_structure": "a calculated one from the Alexandria database"}, "ground_state": {"method": "r²SCAN", "program": "dft", "energy_above_hull_meV_per_atom": 56, "band_gap_eV": 0.76, "magnetic_order": "none"}, "notes_on_the_results": {"notes": ["The gap with spin–orbit coupling is HSE06's, less the 0.06 eV that the coupling takes from the gap in r²SCAN on this structure."]}, "run_times": {"this_property": ["HSE06 single point with band energies (8 atoms, 5×5×5 k-mesh, bands at 4 k-points): 15 s on 16 vCPUs (AMD EPYC).", "r²SCAN+SOC single point with band energies (8 atoms, 5×5×5 k-mesh, with a search for the band edges over many further k-points): 8 s on 16 vCPUs (AMD EPYC).", "Together these used 6.1 vCPU-minutes.", "Of these, the runs added for a study of the band edges with spin–orbit coupling (methods run: r²SCAN+SOC) used 2.1 vCPU-minutes.", "A calculation may also rest on runs that weren't added for it."]}}